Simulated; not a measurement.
{"formula": "WS2", "space_group": "P6_3/mmc", "property": "point defect", "of": {"defect": "Ni on W's site"}, "method": {"name": "HSE06 supercell at one k-point, with the atoms held where r²SCAN+rVV10 left them after a search in PBEsol, and corrected for its size", "program": "VASP 6.6.1, with our DFT code for the band gap and the permittivities, and pydefect 0.10.1 for the correction", "known_error": "Twelve levels of V to Ni in five semiconductors, none an oxide or halide, lay 0.2 eV too near the valence band on average and up to 0.75."}, "notes": ["Charges from +2 to −4 were calculated, in a supercell of 54 atoms whose images lie 9.5 Å apart. There, at one mean-value k-point, away from Γ, VASP relaxed 33 defect structures with PBEsol, and then, with r²SCAN+rVV10, the best at each charge that the defect held. A relaxation stops, often at its first step in the second functional, once it is predicted to gain under 4 meV more in the first or 8 meV in the second, and that gain is counted. One that runs out of steps may have up to 50 meV left. The size correction (after Kumagai and Oba) uses a static permittivity of 5.2 to 13.2 by axis.", "Only the nearest neighbours are listed, so longer bonds may be left out.", "The remaining notes are on the crystal's structure and ground state.", "A crystal with this formula and space group has been made, but this one began from another, predicted structure, and needn't have the same arrangement of atoms.", "The gap in r²SCAN+rVV10 is typically 20 to 30% too narrow, by our tests."], "values": {"host_band_gap_eV": 1.66, "stable_charges": [0, -1, -2], "transition_levels": [{"charges": "0/-1", "above_valence_band_eV": 0.7, "below_conduction_band_eV": 0.96}, {"charges": "-1/-2", "above_valence_band_eV": 1.49, "below_conduction_band_eV": 0.17}]}, "structure": {"cell": {"a": 3.173, "c": 12.623}, "sites": [["W", "2b", 0, 0, 0.25], ["S", "4f", "1/3", "2/3", 0.1263]], "relaxed_in": "r²SCAN+rVV10", "starting_structure": "a calculated one from the Open Quantum Materials Database"}, "ground_state": {"method": "r²SCAN+rVV10", "program": "our DFT code", "energy_above_hull_meV_per_atom": 6, "magnetic_order": "none"}, "notes_on_the_results": {"notes": ["VASP then ran HSE06 on six of the defect's structures and on the perfect cell, with the atoms held. Those are the states that were stable in r²SCAN or might become so, and the hybrid hasn't tested any other charge. The valence-band top is the perfect cell's highest level, moved by r²SCAN's step from its k-point to the true top, and the gap of 1.7 eV is HSE06's by our DFT code. These values leave out spin–orbit coupling, which narrows the ground state's gap by 0.06 eV.", "As the Fermi level rises through the gap, the defect's charge goes from 0 to −1, then −2. (0/−1) lies 0.70 eV above the valence-band top and 0.96 eV below the conduction-band bottom. (−1/−2) lies 1.49 eV above the valence-band top and 0.17 eV below the conduction-band bottom. No positive state was found to be stable in the gap (though the crossing (+1/0) lies only 0.05 eV inside the valence band).", "Counting from the valence-band top, the study from r²SCAN+rVV10's energies, in the same gap, has (+1/0) at 0.04 eV; (0/−1) at 0.70 eV; (−1/−2) at 1.40 eV.", "At a charge of −2, it has 5 S at 2.18 to 2.61 Å, where W had 6 S at 2.41 Å (of which 1 S is now 3.08 Å away), and lies 0.6 Å off the site. At a charge of −1, with one unpaired electron and 67% of the atoms' spin on three W, it has 5 S at 2.19 to 2.41 Å, where W had 6 S at 2.41 Å (of which 1 S is now 3.21 Å away), and lies 0.6 Å off the site. At a charge of 0, it has 5 S at 2.20 to 2.43 Å, where W had 6 S at 2.41 Å (of which 1 S is now 3.19 Å away), and lies 0.6 Å off the site.", "Where Ni has a partly filled d or f shell, its levels are less sure, since its structures and spins are r²SCAN's, and a hybrid too can misplace such a shell. That near the conduction-band bottom, and at so high a charge, (−1/−2) may not lie in the gap at all, given the error of the correction for the cell's size. Not every starting structure settled in the search for a distortion that traps a hole at a charge of −4, so a lower state at a charge of −3 may have been missed.", "The remaining notes are on the crystal's structure and ground state.", "The crystal lies 6 meV per atom above another structure of this formula, a measured one (COD 9012191) in space group P6_3/mmc too but with its atoms arranged differently."]}, "run_times": {"this_property": ["Our DFT code, r²SCAN single point, 2 runs (6 atoms): 3 s (98 k-points) and 4 s (432 k-points) on 4 vCPUs (AMD EPYC).", "Our DFT code, r²SCAN single point with band energies, 4 runs (6 atoms): from 3 s (98 k-points, bands at 14 k-points) to 6 s (243 k-points, bands at 4 k-points) on 4 vCPUs (AMD EPYC), summing to 19 s.", "Our DFT code, HSE06 single point with band energies (6 atoms, 243 k-points, bands at 4 k-points): 52 s on 16 vCPUs (AMD EPYC).", "Our DFT code, r²SCAN DFPT Γ-point phonons, permittivity and Born charges with their ground state (6 atoms, 243 k-points, further k-points of its own for the field's response): 17 s on 16 vCPUs (AMD EPYC).", "pydefect, finite-size charge corrections, 45 runs: 2 to 3 s each on 4 vCPUs, summing to 1.8 min.", "Its runs, timed or not, include those on the perfect crystal, and the semilocal search for the defect's structures."]}}